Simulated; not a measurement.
{"formula": "SrAs2Se4", "space_group": "P1", "property": "band gap", "method": {"name": "HSE06, without phonons or spin–orbit coupling, but for the values that name the coupling", "program": "dft", "known_error": "In our tests on 150 semiconductors to which it gave 1 to 4 eV, HSE06 missed the measured gap by 0.3 eV on average, and was up to about 1 eV too narrow in ionic ones."}, "notes": ["HSE06's band edges were sought on its k-mesh, at points where the ground state's bands lie at or near their edges, and where its own levels pointed to a narrower gap. So a place that symmetry doesn't fix is usually taken from those bands, and is only rough.", "In our tests on 16 gaps under 4 eV, HSE06 with the coupling was 0.2 eV narrower than measured on average, and it can be 1 eV narrower in an ionic crystal.", "Coordinates of k are in the reciprocal axes of the conventional cell."], "values": {"band_gap_eV": 1.5, "gap_type": "indirect", "valence_top_at": "near k = (0.12, 0.08, 0.44)", "conduction_bottom_at": "near k = (0.41, −0.19, 0.45)", "least_direct_gap_eV": 1.68, "least_direct_gap_at": "near k = (0.4, −0.16, 0.46)", "band_gap_with_spin_orbit_eV": 1.45}, "structure": {"cell": {"a": 5.863, "b": 6.089, "c": 6.121, "alpha": 104.9, "beta": 90.38, "gamma": 108.14}, "sites": [["Sr", "1a", 0, 0, 0], ["As", "1a", 0.41, 0.8552, 0.4357], ["As", "1a", 0.7546, 0.4129, 0.2772], ["Se", "1a", -0.0083, 0.8576, 0.4705], ["Se", "1a", 0.3535, 0.4349, 0.3967], ["Se", "1a", 0.4632, 0.8897, 0.0637], ["Se", "1a", 0.8084, 0.4212, 0.905]], "relaxed_in": "r²SCAN+rVV10", "starting_structure": "a calculated one from the Alexandria database"}, "ground_state": {"method": "r²SCAN+rVV10", "program": "dft", "energy_above_hull_meV_per_atom": 72, "band_gap_eV": 1.06, "magnetic_order": "none"}, "notes_on_the_results": {"notes": ["The gap with spin–orbit coupling is HSE06's, less the 0.05 eV that the coupling takes from the gap in r²SCAN on this structure."]}, "run_times": {"this_property": ["HSE06 single point with band energies (7 atoms, 100 k-points, bands at 11 k-points): 54 s on 16 vCPUs (AMD EPYC).", "r²SCAN single point, 2 runs (7 atoms): 13 s (48 k-points) and 36 s (210 k-points) on 4 vCPUs (AMD EPYC).", "r²SCAN single point with band energies (7 atoms, 48 k-points, bands at 190 k-points): 16 s on 16 vCPUs (AMD EPYC).", "r²SCAN single point with band energies, 2 runs (7 atoms, 48 k-points): 22 s (bands at 45 k-points) and 29 s (bands at 59 k-points) on 4 vCPUs (AMD EPYC).", "r²SCAN+SOC single point with band energies (7 atoms, 48 k-points, with a search for the band edges over many further k-points): 73 s on 16 vCPUs (Intel Xeon).", "Together these used 45 vCPU-minutes.", "Of these, the runs added for a study of the band edges with spin–orbit coupling (methods run: r²SCAN, r²SCAN+SOC) used 30 vCPU-minutes.", "A calculation may also rest on runs that weren't added for it."]}}